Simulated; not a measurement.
{"series": "Ions by the loss of NH2 from M(NH2)(NEtMe)2, in the gas", "what_changes": "the central atom, M", "about": "These values are gathered from the members' own records, and the series may have further members that aren't given here. A pair of members is compared in the methods that have both. The methods disagree on it if two put it in opposite orders, each by more than any stated margin, and it's otherwise too close to tell if one is within that margin. Signs are counted likewise. A percentage is null where the mean size is within the margin. Agreement between methods doesn't show that they're right.", "quantities": [{"quantity": "the threshold at 0 K of dissociative attachment, with the electron on what is lost, in eV", "methods_and_checks": ["A threshold is the least energy that an electron has to bring for the parts at rest, with no barrier or resonance calculated, and a negative one means that the step gives out energy. Single points in PySCF, in a triple-zeta basis with diffuse functions (quadruple zeta for CCSD(T)), on ωB97X-D3(BJ) structures, with a shared spin–orbit shift and, unless the value is vertical, zero-point energy. A member may never have been made. Each ion has the lowest form that any start reached. Other isomers weren't searched for, and may lie lower. Thresholds of attachment aren't checked against measurements."], "members": [{"member": "e⁻ + Sc(NH2)(NEtMe)2 → Sc(NEtMe)2 + NH2⁻", "ωB97M-V": 3.71, "PBE0-D3(BJ)": 3.63, "r²SCAN-D4": 3.6, "B2GP-PLYP-D3(BJ)": 3.68}, {"member": "e⁻ + Y(NH2)(NEtMe)2 → Y(NEtMe)2 + NH2⁻", "ωB97M-V": 3.59, "PBE0-D3(BJ)": 3.47, "r²SCAN-D4": 3.44, "B2GP-PLYP-D3(BJ)": 3.51}, {"member": "e⁻ + La(NH2)(NEtMe)2 → La(NEtMe)2 + NH2⁻", "ωB97M-V": 3.45, "PBE0-D3(BJ)": 3.35, "r²SCAN-D4": 3.29, "B2GP-PLYP-D3(BJ)": 3.36}], "agreement": {"margin": 0.05, "all methods": {"on_each_member's_sign": {"agree": 3, "disagree": 0}, "on_each_pair's_order": {"agree": 3, "disagree": 0}}, "PBE0-D3(BJ) against ωB97M-V": {"on_each_member's_sign": {"agree": 3, "disagree": 0}, "on_each_pair's_order": {"agree": 3, "disagree": 0}, "mean_difference": -0.1, "mean_absolute_difference_as_percent_of_the_mean_size": 2.8, "mean_absolute_difference_in_changes_between_members_as_percent_of_their_mean_size": 15.4}, "r²SCAN-D4 against ωB97M-V": {"on_each_member's_sign": {"agree": 3, "disagree": 0}, "on_each_pair's_order": {"agree": 3, "disagree": 0}, "mean_difference": -0.14, "mean_absolute_difference_as_percent_of_the_mean_size": 3.9, "mean_absolute_difference_in_changes_between_members_as_percent_of_their_mean_size": 19.2}, "B2GP-PLYP-D3(BJ) against ωB97M-V": {"on_each_member's_sign": {"agree": 3, "disagree": 0}, "on_each_pair's_order": {"agree": 3, "disagree": 0}, "mean_difference": -0.0667, "mean_absolute_difference_as_percent_of_the_mean_size": 1.9, "mean_absolute_difference_in_changes_between_members_as_percent_of_their_mean_size": 23.1}}}, {"quantity": "the threshold at 0 K of dissociative ionisation, in eV", "methods_and_checks": ["A threshold is the least energy that an electron has to bring for the parts at rest, with no barrier or resonance calculated, and a negative one means that the step gives out energy. Single points in PySCF, in a triple-zeta basis with diffuse functions (quadruple zeta for CCSD(T)), on ωB97X-D3(BJ) structures, with a shared spin–orbit shift and, unless the value is vertical, zero-point energy. A member may never have been made. Each ion has the lowest form that any start reached. Other isomers weren't searched for, and may lie lower. The check that follows covers only the members that are marked as within it. On 16 measured thresholds of dissociative ionisation (of halomethanes, three hydrides and three carbonyls), ωB97M-V is off by a mean of 0.25 eV (2.1%), which passes the limit of 3% that was set beforehand, as do its trends."], "members": [{"member": "e⁻ + Sc(NH2)(NEtMe)2 → Sc(NEtMe)2⁺ (rearranged) + NH2 + 2 e⁻", "note": "Sc(NEtMe)2⁺ has 2 new Sc–C contacts at a bonding distance (2.62 Å). So this value isn't comparable with an intact ion's.", "ωB97M-V": 9.18, "PBE0-D3(BJ)": 9.0, "r²SCAN-D4": 8.92, "B2GP-PLYP-D3(BJ)": 9.12}, {"member": "e⁻ + Y(NH2)(NEtMe)2 → Y(NEtMe)2⁺ (rearranged) + NH2 + 2 e⁻", "note": "Y(NEtMe)2⁺ has 2 new Y–C contacts at a bonding distance (2.81 Å). So this value isn't comparable with an intact ion's.", "ωB97M-V": 9.02, "PBE0-D3(BJ)": 8.85, "r²SCAN-D4": 8.79, "B2GP-PLYP-D3(BJ)": 8.96}, {"member": "e⁻ + La(NH2)(NEtMe)2 → La(NEtMe)2⁺ (rearranged) + NH2 + 2 e⁻", "note": "La(NEtMe)2⁺ has 2 new La–C contacts at a bonding distance (3.08 Å). So this value isn't comparable with an intact ion's.", "ωB97M-V": 8.47, "PBE0-D3(BJ)": 8.33, "r²SCAN-D4": 8.27, "B2GP-PLYP-D3(BJ)": 8.41}], "agreement": {"margin": 0.05, "all methods": {"on_each_member's_sign": {"agree": 3, "disagree": 0}, "on_each_pair's_order": {"agree": 3, "disagree": 0}}, "PBE0-D3(BJ) against ωB97M-V": {"on_each_member's_sign": {"agree": 3, "disagree": 0}, "on_each_pair's_order": {"agree": 3, "disagree": 0}, "mean_difference": -0.163, "mean_absolute_difference_as_percent_of_the_mean_size": 1.8, "mean_absolute_difference_in_changes_between_members_as_percent_of_their_mean_size": 5.6}, "r²SCAN-D4 against ωB97M-V": {"on_each_member's_sign": {"agree": 3, "disagree": 0}, "on_each_pair's_order": {"agree": 3, "disagree": 0}, "mean_difference": -0.23, "mean_absolute_difference_as_percent_of_the_mean_size": 2.6, "mean_absolute_difference_in_changes_between_members_as_percent_of_their_mean_size": 8.5}, "B2GP-PLYP-D3(BJ) against ωB97M-V": {"on_each_member's_sign": {"agree": 3, "disagree": 0}, "on_each_pair's_order": {"agree": 3, "disagree": 0}, "mean_difference": -0.06, "mean_absolute_difference_as_percent_of_the_mean_size": 0.7, "mean_absolute_difference_in_changes_between_members_as_percent_of_their_mean_size": 0.0}}}, {"quantity": "the threshold at 0 K of dissociative attachment, with the electron on what remains, in eV", "methods_and_checks": ["A threshold is the least energy that an electron has to bring for the parts at rest, with no barrier or resonance calculated, and a negative one means that the step gives out energy. Single points in PySCF, in a triple-zeta basis with diffuse functions (quadruple zeta for CCSD(T)), on ωB97X-D3(BJ) structures, with a shared spin–orbit shift and, unless the value is vertical, zero-point energy. A member may never have been made. Each ion has the lowest form that any start reached. Other isomers weren't searched for, and may lie lower. Thresholds of attachment aren't checked against measurements."], "members": [{"member": "e⁻ + Sc(NH2)(NEtMe)2 → Sc(NEtMe)2⁻ + NH2", "ωB97M-V": 3.78, "PBE0-D3(BJ)": 3.71, "r²SCAN-D4": 3.62, "B2GP-PLYP-D3(BJ)": 3.79}, {"member": "e⁻ + Y(NH2)(NEtMe)2 → Y(NEtMe)2⁻ + NH2", "ωB97M-V": 3.52, "PBE0-D3(BJ)": 3.4, "r²SCAN-D4": 3.41, "B2GP-PLYP-D3(BJ)": 3.49}, {"member": "e⁻ + La(NH2)(NEtMe)2 → La(NEtMe)2⁻ + NH2", "ωB97M-V": 3.51, "PBE0-D3(BJ)": 3.37, "r²SCAN-D4": 3.36, "B2GP-PLYP-D3(BJ)": 3.44}], "agreement": {"margin": 0.05, "all methods": {"on_each_member's_sign": {"agree": 3, "disagree": 0}, "on_each_pair's_order": {"agree": 2, "disagree": 0, "too_close_to_tell": 1}}, "PBE0-D3(BJ) against ωB97M-V": {"on_each_member's_sign": {"agree": 3, "disagree": 0}, "on_each_pair's_order": {"agree": 2, "disagree": 0, "too_close_to_tell": 1}, "mean_difference": -0.11, "mean_absolute_difference_as_percent_of_the_mean_size": 3.1, "mean_absolute_difference_in_changes_between_members_as_percent_of_their_mean_size": 25.9}, "r²SCAN-D4 against ωB97M-V": {"on_each_member's_sign": {"agree": 3, "disagree": 0}, "on_each_pair's_order": {"agree": 2, "disagree": 0, "too_close_to_tell": 1}, "mean_difference": -0.14, "mean_absolute_difference_as_percent_of_the_mean_size": 3.9, "mean_absolute_difference_in_changes_between_members_as_percent_of_their_mean_size": 18.5}, "B2GP-PLYP-D3(BJ) against ωB97M-V": {"on_each_member's_sign": {"agree": 3, "disagree": 0}, "on_each_pair's_order": {"agree": 2, "disagree": 0, "too_close_to_tell": 1}, "mean_difference": -0.03, "mean_absolute_difference_as_percent_of_the_mean_size": 1.0, "mean_absolute_difference_in_changes_between_members_as_percent_of_their_mean_size": 29.6}}}]}